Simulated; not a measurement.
{"formula": "Sr2CrNbO6", "space_group": "C2/m", "property": "band gap", "method": {"name": "HSE06, without phonons or spin–orbit coupling", "program": "dft", "known_error": "In our tests on 44 magnetic insulators of 3d metals, HSE06 missed the measured gap, mostly an edge of absorption, by 0.7 eV on average, and was usually too wide."}, "notes": ["Whether the gap is direct is judged in the zone of the magnetic cell, which is twice as large as the crystal's primitive cell and folds its bands.", "Excitations within a partly filled d shell can absorb light far below this gap.", "The remaining notes are on the crystal's structure and ground state.", "r²SCAN+U can choose the wrong magnetic order, or give one to a crystal that really has none."], "structure": {"cell": {"a": 9.654, "b": 5.572, "c": 5.594, "beta": 125.39}, "sites": [["Sr", "4i", 0.2503, 0, 0.7516], ["Cr", "2a", 0, 0, 0], ["Nb", "2d", 0, 0.5, 0.5], ["O", "4i", 0.2501, 0, 0.2887], ["O", "8j", 0.0198, 0.2499, 0.7696]], "relaxed_in": "r²SCAN+U (U = 1 eV on Cr)", "starting_structure": "a calculated one from the Alexandria database"}, "values": {"band_gap_eV": 3.4, "gap_type": "indirect", "least_direct_gap_eV": 3.71, "sizes_of_the_largest_moments_within_atomic_spheres_μB": {"Cr": 2.41}}, "measured": ["Measured on Sr2CrNbO6 (Fm-3m): band gap 2.36 eV (diffuse reflectance)."], "ground_state": {"method": "r²SCAN+U", "program": "dft", "energy_above_hull_meV_per_atom": 0, "band_gap_eV": 2.22, "magnetic_order": "antiferromagnetic"}, "run_times": {"this_property": ["HSE06 single point with band energies (20 atoms, 36 k-points, bands at 7 k-points, spin-polarised): 59 s on 16 vCPUs (AMD EPYC)."]}}